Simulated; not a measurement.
{"formula": "Pt2FeAl", "space_group": "I4/mmm", "property": "magnetic ground state among collinear orders", "method": {"name": "r²SCAN", "program": "dft", "known_error": "On metals of V to Ni other than oxides and halides in our tests, it told rightly whether a magnet has a net moment or is an antiferromagnet in 82 of 96, made strong magnets' net moments 14% too large on average, and gave moments to 13 of 22 that have no magnetic order. Its competing phases and elements may have used any of our builds. Put on one zero, their energies agreed within 0.13 meV per atom in nine of ten, but about one magnetic run in fifty ended in another state."}, "notes": ["The moments are spins alone, and a site's is that within a sphere whose radius is about 0.4 of its atom's shortest bond.", "The values with spin–orbit coupling rest on a further run, with no atom moved and the spins started along c. All the others leave it out.", "Moments that are too large can reverse the polarisation's sign, as they do in iron.", "r²SCAN puts the magnetic metals Cr, Fe and Co too low in energy beside many of their compounds, so one that has been made can seem unstable, most of all where that element is among its competing phases.", "In our tests r²SCAN made most magnetic metals' net moments too large, a few by over half. A weak moment can be several times too large, and even a large one may not be real."], "caution": "Some of these results are doubtful; see the notes after them.", "structure": {"cell": {"a": 3.933, "c": 7.289}, "sites": [["Pt", "4d", 0, 0.5, 0.25], ["Fe", "2a", 0, 0, 0], ["Al", "2b", 0, 0, 0.5]], "relaxed_in": "r²SCAN", "starting_structure": "a calculated one from the Alexandria database"}, "values": {"magnetic_order": "ferromagnetic", "kind_of_order_is_decided_in_this_method": true, "net_moment_μB_per_formula_unit": 3.41, "magnetisation_T": 0.71, "site_moments_μB": {"Pt": 0.19, "Fe": 3.18, "Al": -0.05}, "spin_polarisation_at_fermi_level_percent": -37, "with_spin_orbit": {"sizes_of_spin_moments_μB": {"Pt": 0.18, "Fe": 3.17}, "net_spin_moment_μB_per_formula_unit": 3.4}, "without_it_on_the_same_k_points": {"sizes_of_spin_moments_μB": {"Pt": 0.19, "Fe": 3.18}, "net_spin_moment_μB_per_formula_unit": 3.41}, "list_of_orders": [{"order": "parallel spins", "energy_meV_per_magnetic_atom": 0}, {"order": "spins opposed in half of the Fe–Fe pairs at 3.93 Å, 1/4 at 4.59 Å and none at 7.29 Å", "energy_meV_per_magnetic_atom": 82}, {"order": "spins opposed in all of the Fe–Fe pairs at 3.93 Å, half at 4.59 Å and none at 7.29 Å", "energy_meV_per_magnetic_atom": 112}, {"order": "spins opposed in all of the Fe–Fe pairs at 3.93 Å, half at 4.59 Å and all at 7.29 Å", "energy_meV_per_magnetic_atom": 121}]}, "ground_state": {"method": "r²SCAN", "program": "dft", "energy_above_hull_meV_per_atom": 38}, "notes_on_the_results": {"notes": ["By their coarse meshes of k-points, the list's energies can be several meV off.", "The polarisation is averaged over about 0.1 eV, and is negative since it favours the minority spin.", "This is the lowest state found from eight collinear starts. The list's distances and energies, per Fe, are from rougher runs with fewer k-points, on the structure relaxed from parallel spins. With the two compared states relaxed and with the full k-points, the best other state (spins opposed in all of the pairs at 3.93 Å, half at 4.59 Å and none at 7.29 Å) lies 44 meV per Fe higher. The list leaves out further states, from +160 up.", "The best other state, which lay at +112 meV per Fe in the rougher runs, has relaxed into a structure that differs from the ground state's by a strain of up to 3.8%. A start with parallel spins that is relaxed from there reaches no clearly lower form."]}}